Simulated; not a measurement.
{"formula": "CuAlGeS4", "space_group": "I-4", "property": "point defect", "of": {"defect": "N on S's site"}, "method": {"name": "r²SCAN supercell at one k-point, searched from several starting structures in PBEsol, corrected for its size, and set against HSE06's band edges", "program": "VASP 6.6.1, with our DFT code for the band edges and the permittivity, and pydefect 0.10.1 for the correction", "known_error": "Twenty-four acceptors' levels were 0.26 eV from measured ones on average, and mostly too deep; formation energies were 0.5 eV off for Schottky and Frenkel pairs, nearly all in halides, and a like calculation of neutral oxygen vacancies was 0.8 eV off."}, "notes": ["Charges from +1 to −1 were calculated, in a supercell of 56 atoms whose images lie 10.7 Å apart. There, at one mean-value k-point, away from Γ, VASP relaxed nine defect structures with PBEsol, and then, with r²SCAN, the best at each charge that the defect held. A relaxation stops, often at its first step in the second functional, once it is predicted to gain under 4 meV more in the first or 8 meV in the second, and that gain is counted. One that runs out of steps may have up to 50 meV left. The size correction (after Kumagai and Oba) uses a static permittivity of 7.8 to 9.2 by axis.", "N₂ is taken as no richer than at 1000 K and 1 bar, and all else is at 0 K.", "The remaining notes are on the crystal's structure and ground state.", "r²SCAN puts Cu's and Ag's filled d levels too high, so such a compound's gap is typically 0.6 to 1.1 eV too narrow, and can close."], "caution": "Some of these results are doubtful; see the notes after them.", "values": {"host_band_gap_eV": 2.97, "stable_charges": [0, -1], "transition_levels": [{"charges": "0/-1", "above_valence_band_eV": 1.17, "below_conduction_band_eV": 1.8}], "formation_energy_with_fermi_level_at_valence_band_top_eV": {"+1": 3.37, "0": 2.37, "-1": 3.54}, "formation_energy_with_fermi_level_in_mid_gap_eV": 2.06, "growth_for_these_energies": {"favours_the_defect": "most", "chemical_potentials_from_elements_at_0_K_eV": {"N": -1.03, "S": -0.6}, "in_equilibrium_with": ["elemental Ge", "N₂ gas at 1000 K and 1 bar", "solid CuAlS₂ from the Materials Project"]}, "unpaired_electrons": {"0": 1, "-1": 0}, "capture_of_a_carrier": {"charge_before": 0, "captures": "electron", "zero_phonon_line_eV": 1.8, "relaxation_energy_eV": 0.23, "mean_phonon_energy_meV": 55, "huang_rhys_factor": 4.1, "classical_barrier_to_nonradiative_capture_eV": 2.74, "emission_peak_if_radiative_eV": 1.58, "emission_width_at_300_K_eV": 0.3}}, "structure": {"cell": {"a": 5.338, "c": 10.031}, "sites": [["Cu", "2a", 0, 0, 0], ["Al", "2b", 0, 0, 0.5], ["Ge", "2c", 0, 0.5, 0.25], ["S", "8g", 0.2452, 0.2498, 0.3719]], "relaxed_in": "r²SCAN", "starting_structure": "a calculated one, made by putting other elements into a structure from the Materials Project or the Crystallography Open Database and relaxing it with the learned potential PET-OMat"}, "ground_state": {"method": "r²SCAN", "program": "our DFT code", "energy_above_hull_meV_per_atom": 0, "magnetic_order": "none"}, "notes_on_the_results": {"notes": ["Aligned by the mean electrostatic potential, HSE06's valence-band top lies 0.67 eV below r²SCAN's, and its conduction-band bottom 0.23 eV above r²SCAN's, whose gap is 2.08 eV with the supercell's settings. Unless it is said below, a deep level stays put while those edges move, so its depth changes by that edge's shift.", "At a charge of −1, it has 1 Ge at 1.79 Å, 1 Al at 1.80 Å and 1 Cu at 1.98 Å, where S had 1 Ge at 2.23 Å, 1 Al at 2.27 Å and 1 Cu at 2.30 Å, and lies 0.4 Å off the site. At a charge of 0, with one unpaired electron and 71% of the atoms' spin on one Cu and one N, it has 1 Ge at 1.84 Å, 1 Al at 1.85 Å and 1 Cu at 1.92 Å, where S had 1 Ge at 2.23 Å, 1 Al at 2.27 Å and 1 Cu at 2.30 Å, and lies 0.5 Å off the site.", "At a charge of 0 the defect can capture an electron from the conduction-band bottom, which frees 1.80 eV. The atoms then move, by 1.3 amu^½ Å in mass-weighted distance, and give 0.23 eV to phonons, so the emission peaks at 1.58 eV. Of that relaxation, 0.07 eV is the correction for the cell's size, mostly for the ions' polarisation beyond it. The motion and its forces are only those within the cell. By the forces that set off that motion, the phonons' mean energy is 55 meV, and so the Huang–Rhys factor is 4.1. That makes the band 0.26 eV wide at half its height in the cold, and 0.30 eV at 300 K. The two states' parabolas cross 2.7 eV up, which is the classical barrier to capture without light. Any error in HSE06's gap passes into these energies. Stiff modes rule the phonons' mean energy, so the Huang–Rhys factor is a lower bound. The electron is taken from its band's edge, though by this method it first traps itself in this crystal, by perhaps 0.16 eV, which would lower the zero-phonon line by as much. In our tests in GaN, this method's emission peaks were 0.15 to 0.9 eV too low.", "At a charge of +1, where it isn't stable, the last carriers may be the band's own, which only so small a cell holds near the defect. Only the nearest neighbours are listed, so longer bonds may be left out. HSE06 often makes so wide a gap too narrow, by a few tenths of an eV or, in the widest, by over 2 eV, so levels may lie further from one edge or both than is given, and one just inside the true gap may be missed. The edges' error also passes into the formation energies of charged states, and of those with a shallow or localised carrier."]}, "run_times": {"this_property": ["Our DFT code, r²SCAN single point (7 atoms, 75 k-points): 5 s on 4 vCPUs (AMD EPYC).", "Our DFT code, HSE06 single point with band energies (7 atoms, 75 k-points, bands at 5 k-points): 46 s on 16 vCPUs (AMD EPYC).", "Our DFT code, r²SCAN single point with band energies (7 atoms, 128 k-points, bands at 4 k-points): 8 s on 4 vCPUs (Intel Xeon).", "Our DFT code, r²SCAN DFPT Γ-point phonons, permittivity and Born charges with their ground state (7 atoms, 5×5×5 k-mesh, further k-points of its own for the field's response): 20 s on 16 vCPUs (AMD EPYC).", "pydefect, finite-size charge corrections, 16 runs: 2 to 3 s each on 4 vCPUs (AMD EPYC), summing to 40 s.", "Its runs, timed or not, include those on the perfect crystal, and any on an element, but not those behind its hull of competing phases."]}}